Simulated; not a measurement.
{"formula": "PbTaF7", "space_group": "P2_1/m", "property": "electronic permittivity and Born charges", "method": {"name": "HSE06 perturbation theory, with the ions held, on the structure from r²SCAN", "program": "dft", "known_error": "In our tests of HSE06 on 19 crystals without moments, the electronic permittivity was typically 2% from the measured one, and at worst 35% too low."}, "notes": ["The indices and the reflectance, at normal incidence, hold well below the gap and above the vibrations, and the polarisability is by Clausius and Mossotti's relation. A single permittivity is a mean over directions, and the single index and the reflectance follow from the mean electronic permittivity. The principal indices are listed lowest first, and the birefringence is their spread.", "Tensors have x along a and y in the plane of a and b, and a Born tensor is that of the atom at its site's listed position, with a row for each direction of the field. An element's sites are numbered in the structure's order.", "The structure's stability wasn't tested in HSE06.", "The values leave out spin–orbit coupling.", "The remaining notes are on the crystal's structure and ground state.", "The gap of a halide in r²SCAN is typically 25 to 35% too narrow, by our tests.", "With spin–orbit coupling a gap in r²SCAN is usually too narrow, so it needn't be nearer the real one than the gap without."], "structure": {"cell": {"a": 4.9, "b": 7.32, "c": 6.79, "beta": 93.92}, "sites": [["Pb", "2e", 0.0147, 0.25, 0.3187], ["Ta", "2e", 0.4639, 0.25, 0.7841], ["F", "2e", 0.1614, 0.25, 0.9488], ["F", "2e", 0.5937, 0.25, 0.5118], ["F", "2e", 0.6381, 0.25, 0.0543], ["F", "4f", 0.1969, 0.0774, 0.6403], ["F", "4f", 0.3264, 0.5303, 0.2097]], "relaxed_in": "r²SCAN", "starting_structure": "a calculated one from the Materials Project"}, "values": {"electronic_permittivity": 2.72, "refractive_index": 1.65, "principal_refractive_indices": [1.637, 1.641, 1.671], "birefringence": 0.034, "reflectance_below_the_gap": 0.06, "electronic_polarisability_Å3_per_formula_unit": 10.6, "electronic_permittivity_tensor": [[2.7, 0, 0.03], [0, 2.68, 0], [0.03, 0, 2.78]], "born_charges_e": [{"site": "Pb", "mean": 3.41, "tensor": [[3.31, 0, -0.06], [0, 3.36, 0], [0.07, 0, 3.55]]}, {"site": "Ta", "mean": 5.57, "tensor": [[5.51, 0, 0.34], [0, 5.27, 0], [0.09, 0, 5.92]]}, {"site": "F1", "mean": -1.22, "tensor": [[-1.52, 0, 0.74], [0, -0.53, 0], [0.87, 0, -1.61]]}, {"site": "F2", "mean": -1.31, "tensor": [[-1.45, 0, 0.74], [0, -0.63, 0], [0.72, 0, -1.86]]}, {"site": "F3", "mean": -1.31, "tensor": [[-1.12, 0, -0.89], [0, -0.58, 0], [-0.87, 0, -2.24]]}, {"site": "F4", "mean": -1.38, "tensor": [[-1.25, -0.62, -0.5], [-0.59, -1.64, -0.13], [-0.47, -0.14, -1.25]]}, {"site": "F5", "mean": -1.19, "tensor": [[-1.12, -0.81, 0.06], [-0.83, -1.81, 0.08], [0.03, 0.04, -0.64]]}]}, "ground_state": {"method": "r²SCAN", "program": "dft", "energy_above_hull_meV_per_atom": 0, "magnetic_order": "none"}, "run_times": {"this_property": ["HSE06 single point (18 atoms, 12 k-points): 12 s on 16 vCPUs (AMD EPYC).", "HSE06 DFPT permittivity and Born charges with their ground state (18 atoms, 12 k-points, further k-points of its own for the field's response): 53 s on 16 vCPUs (AMD EPYC).", "Together these used 17 vCPU-minutes."]}}